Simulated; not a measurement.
{"formula": "LaScCo4B4", "space_group": "P4/mmm", "property": "Bader charges", "method": {"name": "r²SCAN, with Bader's analysis of the density", "program": "our DFT code", "known_error": "In our tests on over 100 crystals, our DFT code's and VASP's mean charges of an element differed by 0.01 e in the median, and by about 0.3 e at most, in perchlorates, where our DFT code's match a calculation with all the electrons."}, "notes": ["Sites are numbered by element in the order of the structure's list, and are given only where an element's atoms differ by 0.05 e or more.", "A Bader charge is not an oxidation state: in a salt it's usually smaller, and in an alloy it also counts how the atoms share the space.", "Our own script averages the atoms' charges, and gives any maximum of the density on a bond between two like atoms of a non-metal or metalloid to those atoms.", "Electrons between the atoms, as in an electride, count as an atom's unless the density has a maximum there.", "The remaining notes are on the crystal's structure and ground state.", "r²SCAN puts the magnetic metals Cr, Fe and Co too low in energy beside many of their compounds, so one that has been made can seem unstable, most of all where that element is among its competing phases."], "values": {"mean_charges_e": {"La": 1.51, "Sc": 1.69, "Co": -0.19, "B": -0.61}, "charges_of_unlike_sites_e": {"B1": -0.56, "B2": -0.65}, "mean_basin_volumes_Å3": {"La": 20.4, "Sc": 9.4, "Co": 11.2, "B": 10.4}}, "structure": {"cell": {"a": 3.518, "c": 9.378}, "sites": [["La", "1a", 0, 0, 0], ["Sc", "1d", 0.5, 0.5, 0.5], ["Co", "4i", 0, 0.5, 0.2799], ["B", "2g", 0, 0, 0.3916], ["B", "2h", 0.5, 0.5, 0.188]], "relaxed_in": "r²SCAN", "starting_structure": "a calculated one, made by putting other elements into a structure from the Materials Project or the Crystallography Open Database and relaxing it with the learned potential PET-OMat"}, "ground_state": {"method": "r²SCAN", "program": "our DFT code", "energy_above_hull_meV_per_atom": 4, "magnetic_order": "none"}, "run_times": {"this_property": ["Our DFT code, r²SCAN single point with Bader charges (10 atoms, 768 k-points): 30 s on 4 vCPUs (AMD EPYC)."]}}